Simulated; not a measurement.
{"formula": "TlPbI3", "space_group": "Cmcm", "property": "relaxed structure and ground state", "method": {"name": "r²SCAN-L", "program": "VASP 6.6.1", "in_general": "The crystal is relaxed with density functional theory in VASP, a plane-wave PAW code, using r²SCAN-L, a meta-GGA functional that takes the density's Laplacian in place of the orbitals' kinetic energy, with spin. DFT starts from a learned potential's guess (PET-MAD or PET-OMat) where that lies near the starting structure, and from the starting structure too where the guess goes far. A few collinear magnetic orders are tried wherever a moment survives, and the relaxation keeps the starting symmetry unless such an order lowers it. All this is at 0 K, for perfectly ordered crystals, without zero-point energy, spin–orbit coupling, a Hubbard U or long-range dispersion forces. VASP gives the energies, forces and stresses, and our own optimiser moves the atoms and the cell, with the stress corrected for the finite cutoff. With moments it converges badly in VASP at these settings. In our tests on 16 small magnets a tenth of its runs failed, and only four crystals had a result after four or more hours on 16 CPUs. Four elements that it doesn't take here converged in it to energies that seem too low by over 0.1 eV per atom, and a compound could do the same.", "caveats": ["Spin–orbit coupling, which is left out, may narrow this gap. In our tests on 186 insulators with lead, pooled over methods from PBE and r²SCAN to hybrids and G₀W₀, it took 0.3 eV off the gap in the median, and up to 1.4.", "In our tests this functional took one or more elements, which it isn't run on, to energies that seem too low by over 0.1 eV per atom. A compound could do the same."]}, "structure": {"cell": {"a": 4.673, "b": 15.243, "c": 11.939}, "sites": [["Tl", "4c", 0, 0.2497, 0.25], ["Pb", "4a", 0, 0, 0], ["I", "4c", 0, 0.92, 0.25], ["I", "8f", 0, 0.3581, 0.5568]], "relaxed_in": "r²SCAN-L", "starting_structure": "a measured one from the Crystallography Open Database", "before_relaxation": {"space_group": "Cmcm", "cell": {"a": 4.625, "b": 14.885, "c": 11.857}, "sites": [["Tl", "4c", 0, 0.2489, 0.25], ["Pb", "4a", 0, 0, 0], ["I", "4c", 0, 0.9224, 0.25], ["I", "8f", 0, 0.3564, 0.5565]]}}, "values": {"volume_Å3_per_atom": 42.52, "density_g_per_cm3": 6.19, "formation_energy_eV_per_atom": -0.763, "band_gap_eV": 2.42, "least_direct_gap_eV": 2.42, "magnetic_order": "none"}, "measured": ["Measured at an unlisted temperature: a = 4.625 Å, b = 14.885 Å and c = 11.857 Å (Zeitschrift für Naturforschung B 32, 975, 1977; COD 7221381). The relaxed volume is 4.2% larger. In the measured cell, the relaxed fractional coordinates put every atom within 0.04 Å of its measured place."], "notes_on_the_results": {"notes": ["Relaxed TlPbI₃: space group Cmcm, 10 atoms in the primitive cell, 42.52 Å³ per atom, 6.19 g/cm³", "Neighbours: Tl has 8 I (2 at 3.49, 4 at 3.67 and 2 at 4.02 Å). Pb has 6 I (2 at 3.22 and 4 at 3.26 Å) [PbI₆ octahedron, angles 87 to 93°]. I1 has 2 Pb at 3.22 Å and 2 Tl at 3.49 Å. I2 has 2 Pb at 3.26 Å (92° apart) and 3 Tl (2 at 3.67 and 1 at 4.02 Å).", "Formation energy: −0.763 eV per atom, from hcp Tl (space group P6_3/mmc), fcc Pb (space group Fm-3m) and solid I₂ (space group Cmce).", "Magnetism: no moments survive from a start with parallel spins.", "Band gap (r²SCAN-L): 2.42 eV, direct, at the zone-boundary point k = (0, 1, 0). Spin–orbit coupling, which is left out, may narrow this gap. In our tests on 186 insulators with lead, pooled over methods from PBE and r²SCAN to hybrids and G₀W₀, it took 0.3 eV off the gap in the median, and up to 1.4. Here k is in the reciprocal axes of the conventional cell."]}, "run_times": {"this_calculation": ["VASP, r²SCAN-L single point (10 atoms, 12 k-points, spin-polarised, light settings): 2.5 min on 4 vCPUs (Intel Xeon).", "The learned potential PET-OMat, finite-difference Hessian to precondition DFT's relaxation, 2 runs (10 atoms): 9 to 12 s each on 4 vCPUs.", "VASP, r²SCAN-L relaxation, 2 runs (10 atoms, 3 steps): 3.1 min (12 k-points) and 10 min (81 k-points) on 16 vCPUs.", "VASP, r²SCAN-L single point with band energies (10 atoms, 24 k-points, bands at 55 k-points): 7.5 min on 16 vCPUs (AMD EPYC).", "Together these used 5.7 vCPU-hours."]}}